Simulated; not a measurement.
{"formula": "Cu6Zn5", "space_group": "Immm", "property": "optical response and colour of a metal", "method": {"name": "r²SCAN", "program": "dft", "known_error": "In our tests on 21 metals, its reflectance near 633 nm missed the measured one by 4 percentage points in the median, but by 19 to 28 in copper, TiN and AuAl₂, and in an earlier test by 38 in VN."}, "notes": ["The spectrum is that of independent particles, without local fields or spin–orbit coupling. The free electrons' damping isn't calculated, but taken as 0.1 eV. The transitions between bands are smeared by 0.1 eV, and their lifetimes, which would smooth peaks and dips, are left out.", "A reflectance is a flat surface's at normal incidence, and the colour is that of its mirror reflection in daylight. They and ε are means over polarisations. The film is free-standing and has that mean ε, and the sunlight is AM1.5G. The sphere is far smaller than the wavelength, and a value for a range is a mean over photon energy. The dip is the lowest clear local minimum from 390 to 750 nm, and its place is only rough.", "r²SCAN puts the filled d bands of Cu too high, so any transitions from them begin too low, in a true metal by some tenths of an eV.", "The lowest plasmon is taken as the first energy at which ε₁ rises through zero with an ε₂ under 2, or under 5 if that zero is sharp. The strongest peak of energy loss can lie far higher. Over 8 eV ε₁ often grazes zero, so the plasmon can be many eV wide, and another zero could have counted. Its energy hasn't been tested against measurement."], "structure": {"cell": {"a": 4.065, "b": 6.353, "c": 10.888}, "sites": [["Cu", "4g", 0, 0.2972, 0], ["Cu", "8l", 0, 0.2006, 0.3601], ["Zn", "2b", 0, 0.5, 0.5], ["Zn", "4i", 0, 0, 0.1542], ["Zn", "4j", 0.5, 0, 0.3008]], "relaxed_in": "r²SCAN", "starting_structure": "a calculated one from the Alexandria database"}, "values": {"unscreened_plasma_energy_of_free_electrons_eV": 7.69, "least_unscreened_plasma_energy_over_polarisations_eV": 7.37, "polarisation_of_plasmon_and_onset": "none, as they are those of the mean ε", "lowest_plasmon_eV": 12.51, "interband_onset_eV": null, "reflectance_percent": {"450 nm": 53, "550 nm": 71, "633 nm": 80, "650 nm": 81}, "permittivity_at_633_nm": {"ε1": -18, "ε2": 9.4}, "dip_in_reflectance": {"wavelength_nm": 440, "reflectance_percent": 53}, "interband_ε2": {"0.5 eV": 72, "0.75 eV": 44, "1 eV": 31, "1.25 eV": 29, "1.5 eV": 19, "2 eV": 8.3, "3 eV": 11, "5 eV": 4.9}, "plasmonic_quality_−ε1/ε2_at_633_nm": 1.9, "colour_CIELAB": {"L*": 87, "a*": 4, "b*": 15, "C*": 16}, "sunlight_absorbed_by_an_opaque_piece_percent": 22, "daylight_through_a_10_nm_film_percent": 38, "width_of_hyperbolic_range_eV": 0.0, "absorption_of_a_small_sphere_in_water_um2_per_um3": {"400 to 700 nm": 20, "700 to 1350 nm": 2.0}, "mean_interband_ε2_from_800_to_2500_nm": 36}, "ground_state": {"method": "r²SCAN", "program": "dft", "energy_above_hull_meV_per_atom": 85, "magnetic_order": "none"}, "notes_on_the_results": {"notes": ["The free electrons' plasma energy is 7.69 eV (8.0 along a, 7.6 along b and 7.4 along c). With the transitions between bands, the lowest plasmon lies at 12.51 eV, where the mean ε₁ rises through zero and ε₂, with the free electrons' part, is 1.3.", "Up to 8 eV, the mean ε₂ of the transitions between bands has a local peak of 11 at 3.1 eV. It is already over 1 at 0.3 eV, the lowest energy that is looked at, so no onset is given. A clear window, in which it stays under 1 just above the plasmon, is looked for only where the plasmon lies under 5 eV.", "At 633 nm, by axis, ε is −18 + 5.6i along a, −10 + 11i along b and −26 + 11i along c. Depending on the polarisation, it reflects 87% along a, 68% along b and 86% along c, a contrast of 20 points by the unrounded values.", "The absorption of a small sphere of it in water has no strong, clear peak between 0.5 and 5 eV, but rises to 108 μm² per μm³ by 5 eV. The sphere's plasmon needs ε₁ near −3.5 and a small ε₂."]}, "run_times": {"this_property": ["r²SCAN single point with independent-particle optics (11 atoms, 480 k-points, 240-point k-mesh for the optics, 135 bands, k·p interpolation between the k-points): 2.4 min on 4 vCPUs (AMD EPYC)."]}}